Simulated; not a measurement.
{"fragment": "CH3CC", "formula": "C3H3", "covered_by": "O*, 10 in the cell, or 9.8 a nm²", "face": "Ru(0001)", "about": "Part of a network of reactions for the thermal atomic layer deposition of Ru on itself. The slab was cut from the crystal at rev-vdW-DF2's lattice (a = 2.711, c = 4.276 Å), and is 6.4 Å thick, with its lowest 50% of atoms held. In rev-vdW-DF2's tests of this slab with Cl, CO and an adatom, a finer k-mesh than the energies' moved an energy of adsorption by up to 0.01 eV (0.5%), a wider cell (where the site was the same) by 0.01 eV (0.6%), and more held layers by 0.07 eV (3.3%), where the percentages are of those energies' mean size.", "method": "Plane-wave PAW DFT in our DFT code. rev-vdW-DF2 made the structures and vibrations, from starts that learned potentials proposed, and r²SCAN+rVV10, optB88-vdW and RPBE are single points on those structures. optB88-vdW is close kin to rev-vdW-DF2, so their agreement shows little. RPBE has no dispersion, so it binds large fragments too weakly, to the slab and to each other. A star marks what is adsorbed. Energies are electronic, with no zero-point energy unless they say so. PET-MAD ran with D3 dispersion. The slab is Ru64, with its lowest 32 atoms held, in a cell of 1.02 nm² by 22.5 Å, with a dipole correction. Its k-mesh is 2×2 shifted for structures and 3×3 shifted for energies, which are extrapolated from a Gaussian smearing of 0.2 eV. Each energy had a search for lower electronic states. rev-vdW-DF2's also tested for a magnet, and the other methods have spin only where it found one. In a bond or a structure the slab's atoms are marked (s) and the layer's (l), and z is from the slab's highest atom under the layer alone. Atoms count as bonded within 1.22 times the sum of their covalent radii plus 0.1 Å, and hollows of different stacking aren't told apart. Wavenumbers are with the slab held still, so by the reduced mass the stretch of a bond to one of its atoms is too low, by up to about half where that atom is much the lighter. The layer is held still too, so the stretch of a heavy atom's bond to one of its light atoms can be several times too low. The layer's copies are spectators, and whatever the equation names is added to them. Every structure has that same count, which stay whole on the slab but are arranged anew, and its energy is taken against the layer alone, as its own search arranged it, which needn't be the lowest way. What is added can squeeze the spectators into the rest of a small cell, which can cost more than on a wide face at this coverage. Only a metal atom that is added, bare or in a complex, may bond to spectators, and not if one of its ligands is their like. Any other bond to one counts as another species, and so as another step. Whether such a layer would form, or last at a process's temperature, isn't tested here.", "the_layer_alone_in_rev-vdW-DF2": {"copies_by_their_bonds": {"O to 3 Ru": 10}}, "known_errors": ["Against 9 binding energies of H, O and small molecules on Ru, Rh and Ir, derived from measurements, the mean absolute error was 0.33 eV (29% of the mean size) in rev-vdW-DF2, 0.49 (43%) in r²SCAN+rVV10, 0.33 (29%) in optB88-vdW and 0.29 (25%) in RPBE. In rev-vdW-DF2, all of them were too strong. RPBE's error is mostly that of NH₃ and two alkanes, which it binds too weakly or not at all. In rev-vdW-DF2, 7 differences between them of over 0.2 eV (0.61 on average) were 25% off, and 100% had the right sign. So rev-vdW-DF2 missed our pass mark (0.2 eV and 25%, with differences under 50% off and 85% right in sign). Trends between faces are barely tested. No measured case had a halogen, a precursor or a large ligand, or was on Mo or a compound.", "That check is of clean faces. Among spectators only two values were checked, water's binding among O on Ru and CO's barrier to burning among O on Rh (with 0.44 of a layer, against the measured 0.5), and the mean absolute error was 0.18 eV (20% of the mean size) in rev-vdW-DF2, 0.33 (37%) in r²SCAN+rVV10, 0.18 (21%) in optB88-vdW and 0.27 (30%) in RPBE. These are too few for a pass.", "A lower arrangement may exist. A fragment that is no step's reactant has seldom had such a start.", "Of 161 random states and tops on covered faces, a search twice as long from another seed found one lower by over 0.1 eV for 29 (18%), by 1.12 eV at most, and only a higher one for 25. It found one for 1 of the 2 that had none.", "In 14 random cases with no spin in the narrower cells, VASP's r²SCAN+rVV10 gave the saddles' heights over their two ends within 0.008 eV of this program's on average (1.0% of their mean size), and 0.04 eV at worst."], "search": "The learned potential PET-MAD relaxed 56 starts, and then 32 changes to the lowest. Another learned potential relaxed the lowest again. DFT relaxed 5 of the proposed structures.", "reaction": "3 CH4(g) → CH3CC* + 4.5 H2(g)", "its_energy_eV": {"covered": {"rev-vdW-DF2": 3.33, "r²SCAN+rVV10": 3.53, "optB88-vdW": 3.43, "RPBE": 4.53, "range": "1.20 eV, 32% of their mean size (0.20 eV without RPBE)", "signs": "agree"}, "clean": {"rev-vdW-DF2": 2.23, "r²SCAN+rVV10": 2.45, "optB88-vdW": 2.34, "RPBE": 3.24}}, "rise_from_the_clean_face_eV": {"rev-vdW-DF2": 1.1, "r²SCAN+rVV10": 1.07, "optB88-vdW": 1.09, "RPBE": 1.29, "range": "0.22 eV, 19% of their mean size (0.03 eV without RPBE)", "signs": "agree"}, "in_rev-vdW-DF2": {"bonded": "C to 3 Ru; C to 2 Ru", "bonded_on_the_clean_face": "C to 3 Ru (×2)", "bonds_to_the_slab_Å": {"C1–Ru(s)": [1.94, 2.16, 2.16], "C2–Ru(s)": [2.19, 2.19]}, "own_bonds_Å": {"C1–C2": 1.35, "C2–C3": 1.48, "C3–H4": 1.1, "C3–H5": 1.1, "C3–H6": 1.1}, "bader_charge_e": -0.4, "bader_charges_e": {"C1": -0.39, "C2": -0.25, "C3": 0.06, "H4": 0.06, "H5": 0.06, "H6": 0.06}, "work_function_eV": {"the_layer_alone": 6.38, "with_it": 5.7}, "wavenumbers_cm-1": "96 119 167 299 334 354 434 570 925 966 1032 1345 1407 1418 1528 2935 2997 3040", "to_the_nearest_spectators_Å": ["H6–O(l) 2.48", "C1–O(l) 2.74", "C1–O(l) 2.74"], "structure_Å": "C1 0.00 0.00 1.30; C2 -1.10 0.64 1.74; C3 -1.73 1.00 3.03; H4 -1.04 1.63 3.61; H5 -1.92 0.08 3.61; H6 -2.68 1.54 2.91; Ru(s) -1.62 -0.57 -0.01; Ru(s) -0.32 1.69 -0.01; Ru(s) 1.14 -0.66 -0.12; O(l) -4.20 2.43 1.16; O(l) 1.11 2.50 1.14; O(l) -1.61 -2.21 1.14"}, "run_times": ["a search for a fragment's layers with the learned potential PET-MAD (82 atoms): 707 s on 16 vCPUs (AMD EPYC).", "anneals by molecular dynamics, and relaxations with a learned potential, and not DFT (74 atoms): 107 s on one shared H100.", "relaxations with a learned potential, and not DFT, 2 runs (74 to 80 atoms): 1 to 2 s each on one shared H100.", "rev-vdW-DF2 relaxation of a slab in our DFT code, 9 runs (74 to 80 atoms): 36 to 479 s each on 16 vCPUs (AMD EPYC, Intel Xeon).", "rev-vdW-DF2 single point on a slab in our DFT code, with a search for lower electronic states, 4 runs (74 to 80 atoms): 18 to 889 s each on 16 vCPUs (AMD EPYC, Intel Xeon).", "a search for a fragment's poses with the learned potential PET-MAD (70 atoms): 164 s on 16 vCPUs (AMD EPYC).", "a search for a fragment's poses among spectators with the learned potential PET-MAD (80 atoms): 127 s on 16 vCPUs (AMD EPYC).", "r²SCAN+rVV10 single point on a slab in our DFT code, with a search for lower electronic states, 2 runs (74 to 80 atoms): 125 to 315 s each on 16 vCPUs (AMD EPYC, Intel Xeon).", "optB88-vdW single point on a slab in our DFT code, with a search for lower electronic states, 2 runs (74 to 80 atoms): 40 to 64 s each on 16 vCPUs (AMD EPYC).", "RPBE single point on a slab in our DFT code, with a search for lower electronic states, 2 runs (74 to 80 atoms): 33 to 36 s each on 16 vCPUs (AMD EPYC).", "rev-vdW-DF2 force constants of an adsorbate by finite differences in our DFT code (80 atoms): 1,704 s on 16 vCPUs (Intel Xeon)."]}